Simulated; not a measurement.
{"formula": "Sr2PdPt3Al4", "space_group": "P-4m2", "property": "relaxed structure and formation energy", "method": {"name": "r²SCAN", "program": "our DFT code", "known_error": "On alloys and other crystals with few anions or none in our tests, it missed measured formation enthalpies by 0.05 eV per atom and volumes by 1.5% on average. Its competing phases and elements may have used one too. Put on one zero, their energies agreed within 0.13 meV per atom in nine of ten, but about one magnetic run in fifty ended in another state."}, "notes": ["A learned potential took the relaxation's first steps, and DFT finished it. No distortion of lower symmetry was looked for, except any that an order of spins or orbitals brings, so the crystal may be unstable against one.", "The values with spin–orbit coupling rest on a further run, with no atom moved. All the others leave it out. In our tests on six compounds, our DFT code and VASP differed by 0.01 eV per atom on average in the coupling's effect on the formation energy.", "The hull is built from a list of measured and predicted phases of these elements, in the same method. Most of those were relaxed by a learned potential and then loosely by DFT, which in a few left the potential's cell as it was.", "In our tests the cohesive energies of 22 transition metals missed by 0.4 eV per atom on average, and a compound carries its elements' errors in proportion.", "The states at the Fermi level are averaged over about 0.1 eV.", "A label such as Pt1 counts that element's sites, in the structure's order.", "Our list of phases has no other structure of this formula, so none was compared."], "structure": {"cell": {"a": 4.425, "c": 10.093}, "sites": [["Sr", "2g", 0, 0.5, 0.2445], ["Pd", "1a", 0, 0, 0], ["Pt", "1b", 0.5, 0.5, 0], ["Pt", "2g", 0, 0.5, 0.6288], ["Al", "1c", 0.5, 0.5, 0.5], ["Al", "1d", 0, 0, 0.5], ["Al", "2g", 0, 0.5, 0.8806]], "relaxed_in": "r²SCAN", "before_relaxation": {"source": "a calculated one from the Alexandria database", "space_group": "P-4m2", "cell": {"a": 4.448, "c": 10.156}, "sites": [["Sr", "2g", 0, 0.5, 0.245], ["Pd", "1a", 0, 0, 0], ["Pt", "1b", 0.5, 0.5, 0], ["Pt", "2g", 0, 0.5, 0.6284], ["Al", "1c", 0.5, 0.5, 0.5], ["Al", "1d", 0, 0, 0.5], ["Al", "2g", 0, 0.5, 0.8797]]}}, "values": {"formation_energy_eV_per_atom": -1.013, "energy_above_hull_meV_per_atom": 0, "cohesive_energy_eV_per_atom": 4.92, "band_gap_eV": 0.0, "states_at_fermi_level_per_eV_per_atom": 0.47, "unenhanced_sommerfeld_coefficient_mJ_per_K2_per_mol_of_atoms": 1.1, "density_g_per_cm3": 8.19, "volume_Å3_per_atom": 19.76, "magnetic_order": "none", "formation_energy_with_spin_orbit_eV_per_atom": -0.997, "band_gap_with_spin_orbit_eV": 0.0, "states_at_fermi_level_with_spin_orbit_per_eV_per_atom": 0.45, "dimensions_of_bonding": 3, "is_polar": false, "nearest_neighbours_Å": {"Pd–Al": 2.52, "Pt–Al": 2.52, "Sr–Pd": 3.31}, "neighbours": {"Sr": "2 Pd at 3.31 Å, 6 Pt (2 at 3.31 and 4 at 3.38 Å) and 8 Al (4 at 3.37 and 4 at 3.40 Å)", "Pd": "4 Al at 2.52 Å, 4 Pt at 3.13 Å and 4 Sr at 3.31 Å", "Pt1": "4 Al at 2.52 Å, 4 Pd at 3.13 Å and 4 Sr at 3.31 Å", "Pt2": "5 Al (1 at 2.54 and 4 at 2.57 Å) and 4 Sr at 3.38 Å", "Al1 and Al2": "4 Pt at 2.57 Å, 4 Al at 3.13 Å and 4 Sr at 3.40 Å", "Al3": "2 Pd at 2.52 Å, 3 Pt (2 at 2.52 and 1 at 2.54 Å) and 4 Sr at 3.37 Å"}, "lowest_mixture_of_other_formulas": [{"formula": "SrPt2Al2", "space_group": "I4/mmm", "share_of_atoms": 0.5, "formation_energy_eV_per_atom": -1.071, "structure_is_from": "OQMD"}, {"formula": "SrPtAl", "space_group": "P4/nmm", "share_of_atoms": 0.3, "formation_energy_eV_per_atom": -0.947, "structure_is_from": "Alexandria"}, {"formula": "PdAl", "space_group": "P2_13", "share_of_atoms": 0.2, "formation_energy_eV_per_atom": -0.926, "structure_is_from": "the Materials Project"}], "energy_above_that_mixture_meV_per_atom": -8}, "notes_on_the_results": {"notes": ["The formation energy is relative to fcc Sr (ferromagnetic in r²SCAN, unlike the real metal; the moments lower it by about 8 meV per atom), fcc Pd (ferromagnetic in r²SCAN, unlike the real metal; the moments lower it by about 10 meV per atom), fcc Pt and fcc Al.", "The relaxed crystal is itself among the listed phases, one from Alexandria.", "No lower state came from starting with parallel or opposed spins."]}, "run_times": {"relaxation_and_ground_state": ["The learned potential PET-MAD, first guess at the structure, which DFT may not use (10 atoms): 10 s on 4 vCPUs (AMD EPYC).", "Our DFT code, r²SCAN single point, 9 runs (10 atoms): from 12 s (192 k-points, light settings) to 44 s (192 k-points, spin-polarised, light settings) on 4 vCPUs (AMD EPYC), summing to 4.1 min.", "Our DFT code, r²SCAN single point, 3 runs (20 atoms, spin-polarised, light settings): from 22 s (98 k-points) to 29 s (96 k-points) on 16 vCPUs (AMD EPYC), summing to 77 s.", "Our DFT code, r²SCAN relaxation, 2 runs (10 atoms, 5 steps): 12 s (196 k-points) and 13 s (432 k-points) on 16 vCPUs (AMD EPYC).", "Our DFT code, r²SCAN single point with band energies (10 atoms, 256 k-points, bands at 115 k-points): 32 s on 16 vCPUs (AMD EPYC).", "Our DFT code, r²SCAN single point with density of states (10 atoms, 147 k-points, 1,176-point k-mesh for the density of states): 15 s on 16 vCPUs (AMD EPYC).", "Our DFT code, r²SCAN+SOC single point with density of states (10 atoms, 147 k-points, 1,176-point k-mesh for the density of states): 53 s on 16 vCPUs (AMD EPYC).", "Together these used 71 vCPU-minutes."]}}